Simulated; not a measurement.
{"formula": "K2Yb2BiP", "space_group": "P4mm", "property": "Bader charges", "method": {"name": "r²SCAN+rVV10, with Bader's analysis of the density", "program": "our DFT code", "known_error": "In our tests on over 100 crystals, our DFT code's and VASP's mean charges of an element differed by 0.01 e in the median, and by about 0.3 e at most, in perchlorates, where our DFT code's match a calculation with all the electrons."}, "notes": ["A Bader charge is not an oxidation state: in a salt it's usually smaller, and in an alloy it also counts how the atoms share the space.", "Our own script averages the atoms' charges, and gives any maximum of the density on a bond between two like atoms of a non-metal or metalloid to those atoms.", "The values leave out spin–orbit coupling.", "The remaining notes are on the crystal's structure and ground state.", "r²SCAN binds trivalent Yb too weakly, by about 0.6 eV for each Yb atom beyond its usual error, and divalent YbCl₂ by 0.4, in our tests against measurement.", "r²SCAN puts ytterbium's filled 4f states too high, so the real gap may be much wider than r²SCAN's.", "With spin–orbit coupling a gap in r²SCAN+rVV10 is usually too narrow, so it needn't be nearer the real one than the gap without."], "structure": {"cell": {"a": 5.062, "c": 8.076}, "sites": [["K", "1a", 0, 0, 0], ["K", "1b", 0.5, 0.5, 0.2552], ["Yb", "2c", 0.5, 0, 0.6554], ["Bi", "1a", 0, 0, 0.4217], ["P", "1b", 0.5, 0.5, 0.818]], "relaxed_in": "r²SCAN+rVV10", "starting_structure": "a calculated one from the Open Quantum Materials Database"}, "values": {"mean_charges_e": {"K": 0.74, "Yb": 1.25, "Bi": -1.93, "P": -2.05}, "mean_basin_volumes_Å3": {"K": 26.2, "Yb": 20.7, "Bi": 62.5, "P": 50.5}}, "ground_state": {"method": "r²SCAN+rVV10", "program": "our DFT code", "energy_above_hull_meV_per_atom": 132, "magnetic_order": "none"}, "notes_on_the_results": {"notes": ["The remaining notes are on the crystal's structure and ground state.", "Spin–orbit coupling takes the ground state's density of states at the Fermi level from 0.00 to 9.39 per eV per atom."]}, "run_times": {"this_property": ["Our DFT code, r²SCAN+rVV10 single point with Bader charges (6 atoms, 192 k-points): 42 s on 4 vCPUs (Intel Xeon)."]}}